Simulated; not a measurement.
{"formula": "NaAgAs2O6", "space_group": "C2/c", "property": "electric field gradients and quadrupole couplings", "method": {"name": "r²SCAN", "program": "dft", "known_error": "In our tests on 74 crystals, 83 quadrupole couplings of various elements lay typically 10% from the measured ones, and within 25% four times in five, though small ones can be far off."}, "notes": ["The gradients are for atoms at rest. Vzz is the tensor's principal value of largest size. A coupling is the size of eQVzz/h, for the isotope's tabulated quadrupole moment Q (Stone, IAEA, INDC(NDS)-0833, 2021). A site's number counts its element's sites in the structure's order.", "The remaining notes are on the crystal's structure and ground state.", "r²SCAN puts Cu's and Ag's filled d levels too high, so such a compound's gap is typically 0.8 to 1.5 eV too narrow, and can close."], "caution": "Some of these results are doubtful; see the notes after them.", "values": {"sites": {"Na": {"Vzz_1e21_V_per_m2": 0.78, "asymmetry": 0.89, "isotope": "23Na", "quadrupole_coupling_size_MHz": 1.96, "highest_NQR_line_MHz": 1.1}, "Ag": {"Vzz_1e21_V_per_m2": -9.82, "asymmetry": 0.2}, "As": {"Vzz_1e21_V_per_m2": -18.6, "asymmetry": 0.41, "Vzz_axis": "at 29° to its shortest bond (to O)", "isotope": "75As", "quadrupole_coupling_size_MHz": 140, "highest_NQR_line_MHz": 71.8}, "O1": {"Vzz_1e21_V_per_m2": 14.7, "asymmetry": 0.08, "isotope": "17O", "quadrupole_coupling_size_MHz": 9.1, "highest_NQR_line_MHz": 2.73}, "O2": {"Vzz_1e21_V_per_m2": 14.0, "asymmetry": 0.31, "isotope": "17O", "quadrupole_coupling_size_MHz": 8.69, "highest_NQR_line_MHz": 2.56}, "O3": {"Vzz_1e21_V_per_m2": 14.2, "asymmetry": 0.63, "isotope": "17O", "quadrupole_coupling_size_MHz": 8.79, "highest_NQR_line_MHz": 2.47}}}, "structure": {"cell": {"a": 10.705, "b": 9.994, "c": 5.275, "beta": 104}, "sites": [["Na", "4e", 0, 0.1008, 0.25], ["Ag", "4e", 0, 0.7202, 0.25], ["As", "8f", 0.2139, 0.4101, 0.2528], ["O", "8f", 0.1286, 0.0808, 0.6677], ["O", "8f", 0.1388, 0.2685, 0.1598], ["O", "8f", 0.1475, 0.4692, 0.5089]], "relaxed_in": "r²SCAN", "starting_structure": "a calculated one from the Alexandria database"}, "ground_state": {"method": "r²SCAN", "program": "dft", "energy_above_hull_meV_per_atom": 18, "magnetic_order": "none"}, "notes_on_the_results": {"notes": ["By Löwdin's projections, As's p orbital along the axis of Vzz holds 0.65 electrons, and the two across it 0.67 each on average. These counts move charge from anions to cations, so they compare only between sites with like neighbours, and to about 0.03 electron. In our tests an imbalance of under 0.2 electron followed the gradient poorly.", "Where the asymmetry is near 1, Vzz's sign and axis say little."]}, "run_times": {"this_property": ["r²SCAN single point with electric field gradients (20 atoms, 144 k-points): 8 s on 16 vCPUs (Intel Xeon).", "r²SCAN single point (20 atoms, 144 k-points): 13 s on 16 vCPUs (Intel Xeon).", "Together these used 5.6 vCPU-minutes."]}}